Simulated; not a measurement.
{"material": "Li2LaTa2O7", "space_group": "I4/mmm (139)", "method": "Plane-wave PAW DFT in our DFT code, on a perfect, fully ordered crystal, which may really be disordered, or stable only at another pressure or temperature. The main method, r²SCAN, relaxed it at 0 K within its space group, and searched its primitive cell for a lower electronic or magnetic state. Its Fermi surface is in r²SCAN, PBEsol, LAK (the meta-GGA of Lebeda, Aschebrock and Kümmel), HSE06 and r²SCAN with spin–orbit coupling, all from that structure and any moments, with no further search. Spin–orbit coupling is left out unless it's named. The interpolated bands were cut into sheets at a row of energies, for a thermal mean at 295 K, and Chambers's formula was summed over the electrons' semiclassical orbits on them, without magnetic breakdown. Except in any section on phonons, the scattering isn't calculated. Every state is assumed to have either the same mean free path λ or the same relaxation time, whose size then cancels from the weak-field Hall coefficient. The Hall tensors for assumed scattering in r²SCAN, PBEsol, LAK, HSE06 and r²SCAN with spin–orbit coupling, at 295 and 0 K, and any bands' parts of them, come instead from further runs, in which our own code summed the weak-field limit of Chambers's formula over the sheets' triangles, with no orbits. Those sheets were cut at the usual accuracy.", "definitions": "The Hall tensor R is that of E = (R B) × J, and is negative for electrons. Its mean is a third of its trace. The Hall density is 1/|eR|, from that mean, and counts the carriers only for a single round pocket. ρλ is the resistivity times an equal path, and its mean is that of the mean conductivity. The Hall mobility is the size of the mean R over the mean resistivity, so in an anisotropic metal it mixes directions. It's left out where the anisotropy is extreme, or puts it above the mobility for every choice of axes. The ballistic conductance is per area of the named plane. x lies along a, y in the plane of a and b, and z at right angles to both.", "tests": "Our tests, as shares of a Hall tensor's largest component (or of 0.5e-10 m³/C, if that is more), for assumed scattering: in the main method, finer meshes and sheets moved about 4,000 metals' tensors at 0 K by a median 0.3%, about one in 100 by over 10%, and the worst by 56%. Our own sum over the triangles stands in for the orbits where the usual sheets failed, where ρλ differs over tenfold between directions, or where the tensors at 0 and 295 K lie very far apart. In PBEsol, VASP with BoltzTraP2 repeated 131 cells of up to 8 atoms within a median 2.5% for equal paths and 5% for equal times, though a tenth were over about 20% off, and the worst 73%. The finer settings moved the mean transverse magnetoresistance at 100 T nm by a median 0.3% of itself and up to 20%, where it's over 0.001%. HSE06's k-mesh is twice as coarse as the others', and neither it nor the phonons' meshes were tested.", "lab_check": "Our Hall coefficients missed their lab check, which was fixed beforehand for equal paths. In 15 nonmagnetic compounds at room temperature, two of them silicides and none an aluminide, the main method's differed from the measured ones by a median 59%, with one sign wrong, and 5 of 14 elements' signs were wrong too. For equal times the compounds' differed by 57%, with no sign wrong. With the phonons' own scattering they differed by 39%, with no sign wrong, in the 14 that gave a value. Most of the measurements are of films or were read off figures, and three doubtful ones were left out. Other studies of three of our worst misses, which we looked for only afterwards, differ from those used by up to tenfold and lie nearer to ours, so these figures may overstate our errors up to twofold.", "doubts": ["Some of these results are doubtful; see the notes after them."], "with_the_phonons'_scattering": "Its phonons weren't calculated, so its stability is unchecked too.", "Hall_coefficient_at_295_K_for_assumed_scattering_1e-10_m3_C": {"r²SCAN": {"equal_mean_free_paths": {"field along a": -4.34, "field along c": -8.94, "mean": -5.87}, "equal_relaxation_times": {"field along a": 9.14, "field along c": -8.87, "mean": 3.14}}, "PBEsol": {"equal_mean_free_paths": {"field along a": -4.68, "field along c": -8.91, "mean": -6.09}, "equal_relaxation_times": {"field along a": 14.0, "field along c": -8.89, "mean": 6.38}}, "LAK": {"equal_mean_free_paths": {"field along a": -4.52, "field along c": -8.93, "mean": -5.99}, "equal_relaxation_times": {"field along a": 9.81, "field along c": -8.8, "mean": 3.6}}, "HSE06": {"equal_mean_free_paths": {"field along a": -4.79, "field along c": -8.93, "mean": -6.17}, "equal_relaxation_times": {"field along a": 5.96, "field along c": -8.7, "mean": 1.08}}, "r²SCAN with spin–orbit coupling": {"equal_mean_free_paths": {"field along a": -4.14, "field along c": -8.95, "mean": -5.74}, "equal_relaxation_times": {"field along a": 13.4, "field along c": -9.03, "mean": 5.93}}}, "its_mean_for_equal_paths": {"sign": "All 5 methods with a value have it negative, though they share that assumption.", "range_across_methods_1e-10_m3_C": 0.43, "as_percent_of_their_mean_size": 7.2, "equal_times_give_the_opposite_sign_in": ["r²SCAN", "PBEsol", "LAK", "HSE06", "r²SCAN with spin–orbit coupling"]}, "by_band_in_r²SCAN_for_equal_paths": {"about": "The bands near the Fermi level, upwards in energy, but for those with next to no part. Two that a screw axis sticks together on a face of the zone count as one.", "bands": [{"percent_of_the_conductivity": 50.8, "part_of_the_mean_Hall_coefficient_1e-10_m3_C": -3.37}, {"percent_of_the_conductivity": 49.2, "part_of_the_mean_Hall_coefficient_1e-10_m3_C": -2.5}]}, "magnetoresistance": {"about": "The rise of the resistivity in a field, in % and to no finer than 0.001, for equal paths. It depends only on the field times the path. A mean is over fields and currents along x, y and z. These values have no lab check.", "transverse_mean": {"r²SCAN": {"100 T nm": 0.48, "1000 T nm": 24.0}, "PBEsol": {"100 T nm": 0.43, "1000 T nm": 24.0}, "LAK": {"100 T nm": 0.57, "1000 T nm": 27.0}, "HSE06": {"100 T nm": 0.42, "1000 T nm": 26.0}, "r²SCAN with spin–orbit coupling": {"100 T nm": 0.33, "1000 T nm": 21.0}}, "longitudinal_mean": {"r²SCAN": {"100 T nm": 0.56, "1000 T nm": 14.0}, "PBEsol": {"100 T nm": 0.25, "1000 T nm": 2.6}, "LAK": {"100 T nm": 0.63, "1000 T nm": 23.0}, "HSE06": {"100 T nm": 0.084, "1000 T nm": 1.7}, "r²SCAN with spin–orbit coupling": {"100 T nm": 0.069, "1000 T nm": 2.0}}, "in_r²SCAN_at_100_T_nm": {"field along x": {"current along x": 0.001, "current along y": 0.001, "current along z": 1.4}, "field along y": {"current along x": 0.001, "current along y": 0.001, "current along z": 1.4}, "field along z": {"current along x": 0.015, "current along y": 0.015, "current along z": 1.7}}}, "Fermi_surface": {"r²SCAN": {"rho_lambda_1e-16_ohm_m2": {"along a": 26.3, "along c": 13700.0, "mean": 39.5}, "mean_speed_1e5_m_s": 5.48, "ballistic_conductance_1e15_S_m2": {"(001)": 0.00872, "(100)": 0.235, "(110)": 0.247, "(101)": 0.23, "(111)": 0.244}}, "PBEsol": {"rho_lambda_1e-16_ohm_m2": {"along a": 26.3, "along c": 7050.0, "mean": 39.4}, "mean_speed_1e5_m_s": 5.05, "ballistic_conductance_1e15_S_m2": {"(001)": 0.012, "(100)": 0.233, "(110)": 0.248, "(101)": 0.228, "(111)": 0.245}}, "LAK": {"rho_lambda_1e-16_ohm_m2": {"along a": 26.3, "along c": 12300.0, "mean": 39.4}, "mean_speed_1e5_m_s": 5.5, "ballistic_conductance_1e15_S_m2": {"(001)": 0.00941, "(100)": 0.235, "(110)": 0.247, "(101)": 0.23, "(111)": 0.244}}, "HSE06": {"rho_lambda_1e-16_ohm_m2": {"along a": 26.3, "along c": 21500.0, "mean": 39.4}, "mean_speed_1e5_m_s": 7.58, "ballistic_conductance_1e15_S_m2": {"(001)": 0.00742, "(100)": 0.236, "(110)": 0.247, "(101)": 0.23, "(111)": 0.244}}, "r²SCAN with spin–orbit coupling": {"rho_lambda_1e-16_ohm_m2": {"along a": 26.3, "along c": 34400.0, "mean": 39.5}, "mean_speed_1e5_m_s": 5.32, "ballistic_conductance_1e15_S_m2": {"(001)": 0.00564, "(100)": 0.234, "(110)": 0.247, "(101)": 0.229, "(111)": 0.244}}}, "at_0_K": {"Hall_coefficient_1e-10_m3_C": {"r²SCAN": {"equal_mean_free_paths": {"field along a": -4.28, "field along c": -8.93, "mean": -5.83}, "equal_relaxation_times": {"field along a": 9.21, "field along c": -8.83, "mean": 3.2}}}, "largest_change_of_a_component_with_finer_meshes_and_sheets_in_r²SCAN": {"equal_mean_free_paths": {"1e-10_m3_C": 0.015, "percent_of_the_largest_component": 0.2}, "equal_relaxation_times": {"1e-10_m3_C": 0.022, "percent_of_the_largest_component": 0.2}}}, "copper_calculated_likewise": {"Hall_coefficient_at_295_K_1e-10_m3_C": {"with_the_phonons'_scattering": {"r²SCAN": -0.399, "PBEsol": -0.389, "RPBE": -0.477}, "equal_mean_free_paths": {"r²SCAN": -0.357, "PBEsol": -0.358, "LAK": -0.35, "HSE06": -0.375}, "equal_relaxation_times": {"r²SCAN": -0.452, "PBEsol": -0.453, "LAK": -0.444, "HSE06": -0.472}}, "transverse_magnetoresistance_at_100_T_nm_percent": {"r²SCAN": 0.027, "PBEsol": 0.027, "LAK": 0.027, "HSE06": 0.028}}, "structure_in_r²SCAN": {"conventional_cell": {"lengths_A": [3.9697, 3.9697, 18.2489], "angles_deg": [90.0, 90.0, 90.0]}, "primitive_vectors_A": [[-1.9849, 1.9849, 9.1244], [1.9849, -1.9849, 9.1244], [1.9849, 1.9849, -9.1244]], "fractional_sites": [["Li", 0.75, 0.25, 0.5], ["Li", 0.25, 0.75, 0.5], ["La", 0.0, 0.0, 0.0], ["Ta", 0.3854, 0.3854, 0.0], ["Ta", 0.6146, 0.6146, 0.0], ["O", 0.5, 0.5, 0.0], ["O", 0.2824, 0.2824, 0.0], ["O", 0.7176, 0.7176, 0.0], ["O", 0.5985, 0.0985, 0.5], ["O", 0.0985, 0.5985, 0.5], ["O", 0.4015, 0.9015, 0.5], ["O", 0.9015, 0.4015, 0.5]]}, "notes_on_the_results": {"doubts": ["In HSE06 the program warned of a possible lower state, with a gap or unpaired spins, though true metals can get that warning too. None was searched for.", "The mean Hall coefficient's sign depends on the scattering: r²SCAN's for equal paths is the opposite of that for equal times, and so may be wrong.", "In r²SCAN its ρλ differs 520-fold between directions, so a polycrystal's Hall coefficient can lie far from this mean.", "In r²SCAN, PBEsol, LAK, HSE06 and r²SCAN with spin–orbit coupling it conducts so poorly in some direction that the Hall components with the current or the Hall voltage along it, and so their mean, may be numerically unsure."]}, "run_times": ["relaxation of the crystal in our DFT code, with no result as it ran out of memory: 1,466 s on 32 vCPUs (Intel Xeon).", "relaxation of the crystal in our DFT code, with no result as it ran out of memory: 475 s on 60 vCPUs (AMD EPYC).", "r²SCAN relaxation of the crystal, with a search for lower electronic states, in our DFT code (12 atoms): 164 s on 32 vCPUs (AMD EPYC 9755).", "r²SCAN Fermi sheets at 295 K, with their orbits in a magnetic field, in our DFT code (12 atoms): 107 s on 16 vCPUs (Intel Xeon).", "r²SCAN Fermi sheets at 0 K, with their orbits in a magnetic field, in our DFT code, 2 runs (12 atoms): 89 to 226 s each on 16 vCPUs (Intel Xeon).", "PBEsol Fermi sheets at 295 K, with their orbits in a magnetic field, in our DFT code (12 atoms): 147 s on 16 vCPUs (Intel Xeon).", "LAK Fermi sheets at 295 K, with their orbits in a magnetic field, in our DFT code (12 atoms): 134 s on 16 vCPUs (AMD EPYC).", "HSE06 Fermi sheets at 295 K, with their orbits in a magnetic field, in our DFT code (12 atoms): 1,463 s on 16 vCPUs (Intel Xeon).", "r²SCAN with spin–orbit coupling Fermi sheets at 295 K, with their orbits in a magnetic field, in our DFT code (12 atoms): 347 s on 16 vCPUs (AMD EPYC).", "r²SCAN Fermi sheets at 295 K, for the sum over their triangles, in our DFT code (12 atoms): 236 s on 16 vCPUs (Intel Xeon).", "PBEsol Fermi sheets at 295 K, for the sum over their triangles, in our DFT code (12 atoms): 177 s on 16 vCPUs (AMD EPYC 9755).", "LAK Fermi sheets at 295 K, for the sum over their triangles, in our DFT code (12 atoms): 154 s on 16 vCPUs (AMD EPYC).", "HSE06 Fermi sheets at 295 K, for the sum over their triangles, in our DFT code (12 atoms): 1,186 s on 16 vCPUs (AMD EPYC).", "r²SCAN with spin–orbit coupling Fermi sheets at 295 K, for the sum over their triangles, in our DFT code, in which at least one calculation stopped for want of memory: 167 s on 16 vCPUs (AMD EPYC).", "r²SCAN with spin–orbit coupling Fermi sheets at 295 K, for the sum over their triangles, in our DFT code (12 atoms): 360 s on 32 vCPUs (AMD EPYC).", "r²SCAN Fermi sheets at 0 K, for the sum over their triangles, in our DFT code (12 atoms): 220 s on 16 vCPUs (Intel Xeon)."]}